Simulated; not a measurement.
{"conductor": "MoSi2 (C11b)", "space_group": "I4/mmm (139)", "shape": "a free-standing (110) film", "atoms_in_the_bare_cut's_repeat": "Mo13Si26", "cover_on_the_upper_face": "H", "nominal_thickness_nm_at_r²SCAN's_lattice": 2.94, "series": ["The (110) films of MoSi2 (C11b), with H on the upper face", "Covers on the 2.94 nm (110) film of MoSi2 (C11b)"], "about": "The ballistic conductance counts the channels that are open along the current, with the atoms at rest. It's the most that this perfect periodic structure could pass, with ideal contacts, and isn't a resistivity: a real line conducts far less once it's longer than a mean free path, and roughness can scatter its surface's states most.", "method": "Plane-wave PAW DFT in VASP, in r²SCAN, PBEsol and RPBE, at 450 eV, with the datasets H, Si and Mo_pv, about 13 Å of vacuum and no dipole correction. The structure is r²SCAN's, and in PBEsol and RPBE it's scaled evenly to that method's own bulk volume, without being relaxed again. The self-consistent run, which gives the work function, has a Gaussian smearing of 0.06 eV, and k-points that span 60 Å or more. In its fixed potential we took the bands and their slopes at 661 k-points in r²SCAN, on a mesh that is 2 times as fine near the Fermi level. Our own script then continued each level linearly across its cell of that mesh, found the chemical potential at 300 K, and averaged the number of open channels over the electrons' energies. The bulk's values are calculated likewise, along the same direction. The nominal thickness is that of a layer that holds the conductor's atoms at the bulk's mean volume for an atom. The adsorption energy is over the bare film and half of a molecule of H2, at 0 K and with no zero-point energy, so a negative one binds. 1 fΩ m² is 10⁻¹⁵ Ω m², and one quantum is 77.5 µS.", "structure_found_by": "It's a flat cut through the crystal. It keeps r²SCAN's bulk lattice along its plane, in the shortest repeat. PBEsol relaxed all its atoms, both as cut and from a shaken start with no symmetry. The shaken one ended no lower, to within 11 meV, so r²SCAN then relaxed the other. Longer repeats and other packings weren't searched, so it needn't be the lowest form, and a real film might reconstruct or break up. One H atom in each repeat was then set on the upper face at 6 places in turn, and the whole film was shaken and relaxed in PBEsol. Those ended up to 0.71 eV apart, and r²SCAN relaxed the lowest, in any symmetry that it nearly had and that cost it no energy. Other coverages, other orders and starts beneath the face weren't tried. The cover has one atom in each repeat of the bare film, or 5.6 per nm². It's perfectly ordered, so it changes the bands but scatters nothing. Its atoms lie 4.5 Å apart, in rows that are 3.9 Å apart and run at 60° to [1-1-1] and 60° to [1-10]. r²SCAN's relaxation has 0.1 eV of smearing, and k-points that span 40 Å or more. With those it also tried a start with parallel moments and one with mixed signs. No moment of 0.1 μB stayed that lowers the cell by 3 meV, so the final runs start with no spin.", "tests": "Our sums gave free electrons' exact conductance within 1% in one, two and three dimensions, but they can miscount at a node or a small gap, usually upwards, unless the mesh there is very fine. Several metals' bulk conductances are within about 1% of those that a second code, our DFT code, gave by another method, and CoSi's and CuAl2's within 3%. A finer mesh moved most tested bulks' by at most about 1%. In seven films, of Cu, Ru, Mo, NiAl, MoP, CoSi and NbAs, a cutoff of 600 eV, 5 Å more vacuum, denser k-points or a finer mesh for the bands moved r²SCAN's conductance by at most 1.1%, its excess energy by 0.4% and its work function by 0.03 eV (0.7%). ", "lab_check": "The conductance hasn't been checked against measurements. The work functions missed our check, on 24 clean faces of ten elements, in films of 1.5 nm or more, against Derry, Kern and Worth's recommended values (as arXiv:1902.07811 quotes them). On average r²SCAN's were 0.28 eV (5.9%) off, PBEsol's 0.20 eV (4.2%) and RPBE's 0.41 eV (8.7%), mostly too low, where our mark was 5%. Their changes between faces were 38 to 43% off, against a mark of 35%, though about 89% had the right sign.", "results": {"r²SCAN": {"ballistic_conductance_along": {"[1-1-1]": {"in_quanta_of_2e2_over_h_per_nm_of_width": 7.74, "per_area_of_the_cross_section_per_fOhm_m2": 0.204, "the_bulk's_per_fOhm_m2": 0.135, "over_the_bulk's": 1.51, "over_the_bare_film's": 0.959, "quanta_with_the_chemical_potential_shifted_by_eV": {"-0.2": 8.47, "-0.1": 7.59, "+0.1": 7.95, "+0.2": 7.79}, "conductivity_over_the_bulk's_if_all_states_had_one_lifetime": 1.01}, "[1-10]": {"in_quanta_of_2e2_over_h_per_nm_of_width": 8.31, "per_area_of_the_cross_section_per_fOhm_m2": 0.219, "the_bulk's_per_fOhm_m2": 0.113, "over_the_bulk's": 1.94, "over_the_bare_film's": 1.03, "quanta_with_the_chemical_potential_shifted_by_eV": {"-0.2": 8.29, "-0.1": 7.6, "+0.1": 8.98, "+0.2": 8.68}, "conductivity_over_the_bulk's_if_all_states_had_one_lifetime": 1.45}}, "density_of_states_at_the_chemical_potential_per_eV_and_atom_of_the_conductor": 0.179, "the_bulk's_density_of_states": 0.0679, "mean_of_the_two_faces'_work_functions_eV": 4.8, "adsorption_energy_eV_per_atom": -0.25}, "PBEsol": {"lengths_scaled_by": 0.9975, "ballistic_conductance_along": {"[1-1-1]": {"in_quanta_of_2e2_over_h_per_nm_of_width": 8.43, "per_area_of_the_cross_section_per_fOhm_m2": 0.222, "the_bulk's_per_fOhm_m2": 0.156, "over_the_bulk's": 1.43, "over_the_bare_film's": 0.932, "quanta_with_the_chemical_potential_shifted_by_eV": {"-0.2": 8.98, "-0.1": 8.07, "+0.1": 8.64, "+0.2": 8.43}, "conductivity_over_the_bulk's_if_all_states_had_one_lifetime": 0.99}, "[1-10]": {"in_quanta_of_2e2_over_h_per_nm_of_width": 9.03, "per_area_of_the_cross_section_per_fOhm_m2": 0.238, "the_bulk's_per_fOhm_m2": 0.122, "over_the_bulk's": 1.96, "over_the_bare_film's": 0.976, "quanta_with_the_chemical_potential_shifted_by_eV": {"-0.2": 8.7, "-0.1": 7.92, "+0.1": 9.52, "+0.2": 8.91}, "conductivity_over_the_bulk's_if_all_states_had_one_lifetime": 1.48}}, "density_of_states_at_the_chemical_potential_per_eV_and_atom_of_the_conductor": 0.19, "the_bulk's_density_of_states": 0.0801, "mean_of_the_two_faces'_work_functions_eV": 4.86, "adsorption_energy_eV_per_atom": -0.37}, "RPBE": {"lengths_scaled_by": 1.0085, "ballistic_conductance_along": {"[1-1-1]": {"in_quanta_of_2e2_over_h_per_nm_of_width": 8.11, "per_area_of_the_cross_section_per_fOhm_m2": 0.212, "the_bulk's_per_fOhm_m2": 0.145, "over_the_bulk's": 1.46, "over_the_bare_film's": 0.953, "quanta_with_the_chemical_potential_shifted_by_eV": {"-0.2": 8.91, "-0.1": 7.92, "+0.1": 8.19, "+0.2": 8.07}, "conductivity_over_the_bulk's_if_all_states_had_one_lifetime": 1.0}, "[1-10]": {"in_quanta_of_2e2_over_h_per_nm_of_width": 8.57, "per_area_of_the_cross_section_per_fOhm_m2": 0.224, "the_bulk's_per_fOhm_m2": 0.116, "over_the_bulk's": 1.93, "over_the_bare_film's": 1.03, "quanta_with_the_chemical_potential_shifted_by_eV": {"-0.2": 8.69, "-0.1": 7.86, "+0.1": 8.98, "+0.2": 8.55}, "conductivity_over_the_bulk's_if_all_states_had_one_lifetime": 1.47}}, "density_of_states_at_the_chemical_potential_per_eV_and_atom_of_the_conductor": 0.197, "the_bulk's_density_of_states": 0.0802, "mean_of_the_two_faces'_work_functions_eV": 4.71, "adsorption_energy_eV_per_atom": -0.12}}, "agreement_on_the_conductance_per_area": {"[1-1-1]": {"range_across_methods_as_percent_of_their_mean": 9, "it_is": "above the bulk's in every method"}, "[1-10]": {"range_across_methods_as_percent_of_their_mean": 9, "it_is": "above the bulk's in every method"}}, "inside_the_film": {"about": "In r²SCAN. The shares of the conductance along [1-1-1] weigh each state by its projections on the atoms' spheres, which favour d orbitals.", "layers": 13, "spacings_of_the_top_layers_in_the_bulk_and_here_A": [[2.265, 2.255], [2.265, 2.273], [2.265, 2.264]], "the_cover": {"atoms_per_nm2": 5.6, "height_over_the_conductor's_highest_atom_A": 1.68, "bonds_within_1.25_times_its_shortest_A": {"Mo": [1.74]}, "percent_of_the_conductance": 0.2}, "percent_of_the_conductance_by_layer_from_the_top": [["MoSi2", 26.1], ["MoSi2", 3.1], ["MoSi2", 3.6], ["MoSi2", 4.2], ["MoSi2", 4.3], ["MoSi2", 4.1], ["MoSi2", 3.7], ["MoSi2", 3.6], ["MoSi2", 4.0], ["MoSi2", 4.6], ["MoSi2", 5.2], ["MoSi2", 6.2], ["MoSi2", 27.1]], "surface_states": {"about": "States with over three quarters of their weight within 5 Å of the outermost atoms. We haven't tested which of them are topological.", "percent_of_the_conductance": 51, "percent_of_the_atoms_that_lie_there": 40}}, "structure_in_r²SCAN": {"repeat_A": [[4.5187, 0.0, 0.0], [2.2478, 3.9199, 0.0]], "currents'_directions": {"[1-1-1]": [1.0, 0.0, 0.0], "[1-10]": [0.501, -0.865, 0.0]}, "atoms_A": [["Si", 4.503, 2.568, 7.491], ["Si", 2.301, 1.293, 7.491], ["Mo", 0.019, -0.029, 7.571], ["Si", 1.131, 0.615, 9.723], ["Si", 5.673, 3.246, 9.723], ["Mo", 3.402, 1.931, 9.766], ["Si", 4.521, 2.579, 12.007], ["Si", 2.282, 1.282, 12.007], ["Mo", 0.019, -0.029, 12.014], ["Si", 1.135, 0.617, 14.272], ["Si", 5.669, 3.244, 14.272], ["Mo", 3.402, 1.931, 14.276], ["Si", 4.518, 2.577, 16.539], ["Si", 2.286, 1.284, 16.539], ["Mo", 0.019, -0.029, 16.54], ["Si", 1.134, 0.617, 18.806], ["Si", 5.67, 3.245, 18.806], ["Mo", 3.402, 1.931, 18.804], ["Si", 4.517, 2.577, 21.072], ["Si", 2.287, 1.285, 21.072], ["Mo", 0.019, -0.029, 21.068], ["Si", 1.134, 0.617, 23.339], ["Si", 5.67, 3.244, 23.339], ["Mo", 3.402, 1.931, 23.33], ["Si", 4.517, 2.577, 25.606], ["Si", 2.287, 1.285, 25.606], ["Mo", 0.019, -0.029, 25.59], ["Si", 1.133, 0.616, 27.873], ["Si", 5.671, 3.245, 27.873], ["Mo", 3.402, 1.931, 27.849], ["Si", 4.518, 2.577, 30.14], ["Si", 2.286, 1.284, 30.14], ["Mo", 0.019, -0.029, 30.108], ["Si", 1.138, 0.619, 32.421], ["Si", 5.666, 3.242, 32.421], ["Mo", 3.402, 1.931, 32.365], ["Si", 4.496, 2.565, 34.678], ["Si", 2.308, 1.297, 34.678], ["Mo", 0.019, -0.029, 34.618], ["H", 2.267, 3.891, 36.362]]}, "run_times": ["r²SCAN relaxation of a bulk crystal, in VASP, 2 runs (3 atoms): 66 to 120 s each on 16 vCPUs (AMD EPYC).", "r²SCAN bands of a bulk crystal, in VASP (3 atoms): 1,870 s on 32 vCPUs (AMD EPYC).", "PBEsol relaxation of a bulk crystal, in VASP, 2 runs (3 atoms): 22 to 82 s each on 16 vCPUs (AMD EPYC).", "PBEsol bands of a bulk crystal, in VASP (3 atoms): 636 s on 32 vCPUs (AMD EPYC).", "RPBE relaxation of a bulk crystal, in VASP, 2 runs (3 atoms): 21 to 88 s each on 16 vCPUs (AMD EPYC).", "RPBE bands of a bulk crystal, in VASP (3 atoms): 575 s on 32 vCPUs (AMD EPYC).", "PBEsol relaxation of a film, in VASP, 9 runs (39 to 40 atoms): 287 to 4,722 s each on 32 vCPUs (AMD EPYC, Intel Xeon).", "r²SCAN relaxation of a film, in VASP, 2 runs (39 to 40 atoms): 6,202 to 6,706 s each on 32 vCPUs (AMD EPYC, Intel Xeon).", "r²SCAN single point of a film, in VASP, 5 runs (39 to 40 atoms): 857 to 11,178 s each on 32 vCPUs (AMD EPYC, Intel Xeon).", "r²SCAN bands of a film, in VASP, 2 runs (39 to 40 atoms): 17,496 to 17,538 s each on 32 vCPUs (AMD EPYC, Intel Xeon).", "r²SCAN single point of a bulk crystal, in VASP (3 atoms): 159 s on 16 vCPUs (Intel Xeon).", "PBEsol bands of a film, in VASP, 2 runs (39 to 40 atoms): 8,519 to 11,303 s each on 32 vCPUs (Intel Xeon).", "PBEsol single point of a bulk crystal, in VASP (3 atoms): 127 s on 16 vCPUs (AMD EPYC).", "RPBE bands of a film, in VASP, 2 runs (39 to 40 atoms): 5,473 to 8,714 s each on 32 vCPUs (Intel Xeon).", "RPBE single point of a bulk crystal, in VASP (3 atoms): 90 s on 16 vCPUs (Intel Xeon).", "PBEsol relaxation of a film, in VASP, which ended unfinished, 4 runs (40 atoms): 4,595 to 6,284 s each on 32 vCPUs (AMD EPYC, Intel Xeon).", "r²SCAN relaxation of a molecule, in VASP, 2 runs (2 atoms): 26 to 31 s each on 16 vCPUs (AMD EPYC).", "r²SCAN single point of a molecule, in VASP (2 atoms): 12 s on 16 vCPUs (AMD EPYC).", "PBEsol single point of a film, in VASP (39 atoms): 759 s on 32 vCPUs (AMD EPYC).", "PBEsol relaxation of a molecule, in VASP, 2 runs (2 atoms): 6 to 11 s each on 16 vCPUs (AMD EPYC, Intel Xeon).", "PBEsol single point of a molecule, in VASP (2 atoms): 7 s on 16 vCPUs (AMD EPYC).", "RPBE single point of a film, in VASP (39 atoms): 849 s on 32 vCPUs (Intel Xeon).", "RPBE relaxation of a molecule, in VASP, 2 runs (2 atoms): 6 to 25 s each on 16 vCPUs (AMD EPYC).", "RPBE single point of a molecule, in VASP (2 atoms): 8 s on 16 vCPUs (AMD EPYC)."]}